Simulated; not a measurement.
{"formula": "SrAuF4", "space_group": "I4/mcm", "property": "altermagnetism and spin splitting", "method": {"name": "r²SCAN", "program": "dft", "known_error": "Its classing of a given order agreed with a second analysis for all 137 antiferromagnets in our tests, so it is as sure as the calculated order and structure."}, "notes": ["In the calculated order, spins are opposed in all of the Au–Au pairs at 4.12 Å and in none at 5.61 Å. The real crystal's pattern can be another.", "The values leave out spin–orbit coupling.", "The remaining notes are on the crystal's structure and ground state.", "With spin–orbit coupling a gap in r²SCAN is usually too narrow, so it needn't be nearer the real one than the gap without.", "r²SCAN can choose the wrong magnetic order, or give one to a crystal that really has none."], "caution": "The crystal's structure or ground state is in some doubt; see the notes after the results.", "structure": {"cell": {"a": 5.825, "c": 11.212}, "sites": [["Sr", "4a", 0, 0, 0.25], ["Au", "4d", 0, 0.5, 0], ["F", "16l", 0.181, 0.681, 0.1336]], "relaxed_in": "r²SCAN", "starting_structure": "a calculated one from the Alexandria database"}, "values": {"is_altermagnet": false, "largest_spin_moment_within_a_sphere_μB": 0.59, "best_other_order_less_best_altermagnet_meV_per_magnetic_atom": -4.2}, "ground_state": {"method": "r²SCAN", "program": "dft", "energy_above_hull_meV_per_atom": 56, "magnetic_order": "antiferromagnetic"}, "notes_on_the_results": {"notes": ["It isn't an altermagnet, since a translation takes one spin's atoms to the other's, which makes the two spins' bands the same at every k-point. Of the orders that were searched, the best altermagnet lies 4.2 meV per Au higher. That compares the best order of each sort on the structure and k-points of the search's rougher runs, and so leaves out what each gains by relaxing.", "The remaining notes are on the crystal's structure and ground state.", "Without a U, the gap in r²SCAN of a compound with moments on an open d shell can be several times too narrow."]}}